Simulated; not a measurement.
{"formula": "Y2Bi2O7", "space_group": "Cm", "property": "spin–orbit splittings at the band edges", "method": {"name": "r²SCAN with spin–orbit coupling", "program": "dft", "known_error": "In our tests on 11 semiconductors with no atom heavier than tellurium, r²SCAN's split-off energies were typically 5% under the measured ones (in Carrier and Wei, arXiv:cond-mat/0403409), while its gaps are usually too narrow, and its spin splittings have had only one test against measurement (Sakano et al., arXiv:1205.3005)."}, "notes": ["The bands, and so the gap, were made self-consistent with spin–orbit coupling, with no atom moved.", "Coordinates of k are in the reciprocal axes of the conventional cell.", "The remaining notes are on the crystal's structure and ground state.", "The gap in r²SCAN is typically 20 to 30% too narrow, by our tests."], "values": {"r²SCAN_gap_without_the_coupling_eV": 1.91, "r²SCAN_gap_with_the_coupling_eV": 1.92, "valence_top_at": "near k = (0.49, 0.46, 0.03)", "conduction_bottom_at": "near k = (0.06, 0, −0.11)", "valence_spin_splitting_meV": 5, "valence_spin_splitting_coefficient_α_eV_Å": 0.08, "conduction_spin_splitting_meV": 11}, "structure": {"cell": {"a": 7.387, "b": 8.129, "c": 5.318, "beta": 96.14}, "sites": [["Y", "4b", 0, 0.2359, 0], ["Bi", "2a", 0.2248, 0, 0.5027], ["Bi", "2a", 0.7373, 0, 0.5279], ["O", "2a", 0.0187, 0, 0.7469], ["O", "2a", 0.4362, 0, 0.7855], ["O", "2a", 0.9793, 0, 0.25], ["O", "4b", 0.2319, 0.2996, 0.7819], ["O", "4b", 0.2924, 0.1912, 0.278]], "relaxed_in": "r²SCAN", "starting_structure": "a calculated one from the Alexandria database"}, "ground_state": {"method": "r²SCAN", "program": "dft", "energy_above_hull_meV_per_atom": 79, "magnetic_order": "none"}, "notes_on_the_results": {"notes": ["Without the coupling, neither edge is a threefold level that lies clear of the other bands, so no split-off energy is given.", "Spins at the valence edge: the band's two branches lie 5.1 meV apart. The edge lies 0.047 Å⁻¹ from the zone-boundary point k = (0.5, 0.5, 0), where time reversal makes them meet, and under 1 meV higher than the band there. Near that point they part by 2αk, with a linear coefficient α of 0.08 eV Å roughly along [3 2 1], under 0.05 roughly along [0 1 −3], and next to nothing at right angles to both. The spins mix Rashba's pattern with Dresselhaus's. Their component along any one axis makes up at most 75% of their squared length, with each direction of k weighted by its splitting squared. Rashba's pattern makes up 53% of the spins' squared length, with the same weights.", "Spins at the conduction edge: the band's two branches lie 11 meV apart. The edge lies 0.135 Å⁻¹ from Γ, where time reversal makes them meet, and 13 meV lower than the band there. That is more than the splitting, so the edge has been moved by something else, and no linear coefficient describes it. Close to Γ the band's branches part by 2αk, with α of 0.12 eV Å roughly along [3 0 −1], 0.07 along [0 1 0], and next to nothing at right angles to both, which doesn't count as the edge's."]}, "run_times": {"this_property": ["r²SCAN+SOC single point with band energies (11 atoms, 54 k-points, with a search for the band edges over many further k-points): 23 s on 16 vCPUs (AMD EPYC)."]}}